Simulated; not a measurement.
{"material": "amorphous SiO₂/largely crystalline HfO₂ with an oxide layer of 50% Be and 50% Ra", "family": "dipole layers between amorphous silica and largely crystalline hafnia", "design": {"dopant": "Ra", "codopant": "Be", "share": 50}, "added_cations_1e14_per_cm2": {"Be": 3.63, "Ra": 3.63}, "method": "Learned potentials made this structure. NEP89 quenched the two films, and PET-MAD relaxed them, and then, with every mass set to 25 u, melted the middle of the stack at 5000 K, held it at 3200 K for 4.5 ps, cooled it to 1400 K in 9 ps and then to 100 K, and relaxed it. r²SCAN at 500 eV (PAW, Γ point, dipole correction) then relaxed it for up to 12 steps, towards 0.12 eV/Å. Atoms tagged 0 stayed where the potentials put them, and those tagged 2 moved as one body. The undoped stacks' and crystalline oxides' values were calculated beforehand in the DFT code, with the same PAW files. A threshold shift is the vacuum step of a blank, which is the same stack with a layer of HfO₂, less this stack's.", "check_against_measurements": "This method missed its check: for six elements, differences between mean shifts were 0.32 V off, where 0.25 was allowed and predicting no change gives 0.44. That supports a large change's direction, and not its size. The other quantities are unchecked. No measured shift was compared for Be. No measured shift was compared for Ra.", "limits": "There is no silicon channel, gate metal or fixed charge, and the layer was put at the interface by hand. The potentials have no explicit long-range electrostatics. PET-MAD's energies favour large dipoles more than r²SCAN's do, so it probably exaggerates differences between layers. The slab's free faces can set its gap. The melt's height is fixed by an assumed volume for each oxide, which the added thickness mostly repeats.", "note": "This is one small glass. Its step scatters from glass to glass by 0.6 to 1.2 V, depending on the layer, so only the mean of many is a prediction. A state's shares are as the DFT code divides it among the atoms, and another division would give other shares.", "zero_of_the_shifts": "The blank only adds HfO₂ to HfO₂, which should shift nothing, yet its vacuum step lies 0.26 ± 0.05 V from that of the stack with no layer, for an unknown cause. So the zero of these shifts is unsure by about that much, and those from the blank were mostly more negative than the measured ones.", "threshold_shift_of_all_cells_V": {"mean": -0.628, "standard_error": 0.077, "cells": 128, "mean_from_the_stack_with_no_layer": -0.363}, "r2SCAN": {"vacuum_step_hafnia_less_silica_eV": 0.792, "slab_gap_eV": 2.264, "highest_filled_state_shares": {"O": 0.95, "Si": 0.0, "Hf": 0.05, "Ra": 0.0, "Be": 0.0}, "lowest_empty_state_shares": {"O": 0.51, "Si": 0.49, "Hf": 0.0, "Ra": 0.0, "Be": 0.0}, "threshold_shift_V": -1.743, "largest_force_left_eV_per_angstrom": 0.75, "dopants": {"Be": {"effective_coordination_number": 2.71, "oxygen_bond_angstrom": 1.514, "share_of_its_oxygens_on_Si": 0.67, "share_of_its_oxygens_on_Hf": 0.33}, "Ra": {"effective_coordination_number": 6.98, "oxygen_bond_angstrom": 2.817, "share_of_its_oxygens_on_Si": 0.28, "share_of_its_oxygens_on_Hf": 0.84}}, "Si_O_Si_bridges": 40, "oxygens_on_one_Si": 15, "O_O_bonds": 0}, "structure_from_the_learned_potentials": {"cell_angstrom": [10.5, 10.5, 29.0], "elements": "O O O O Si O O Si O O O Si O O Si O O Si O O O O O O O O O O Si O Si O Si O O Si O Si O O O O Si O Si O O Si O O Si Si Si O O Si O O O O O Si Si O Si Si O Si Si Si O O O O O O O O O O Hf Hf Hf Hf Hf O Hf O O Hf Hf O O O O O O O O Hf O O O Hf Hf O Hf O O Hf Hf O Hf O O Hf O O O O O O Hf O O Hf Hf Hf O O Hf Hf Hf O Hf O O O O O O O O O Ra O O Be Be Ra Be O O Be Ra Ra O O O O", "tags": "0100001010110000100011001011011001110111011010101010100011111110001101102121212122212111221212222211221212211112222121111221121121112222111112211111111111111111", "positions_angstrom": [[1.927, 1.31, 7.858], [2.456, 8.155, 10.264], [3.949, 4.829, 6.087], [0.362, 1.265, 5.737], [1.901, 1.433, 6.225], [4.692, 8.739, 5.603], [6.242, 7.926, 12.505], [2.369, 4.428, 6.217], [1.612, 1.354, 13.231], [0.579, 6.617, 7.66], [2.702, 5.805, 11.459], [6.069, 4.658, 12.334], [9.398, 4.539, 7.438], [5.057, 4.369, 8.287], [8.849, 8.543, 6.282], [2.846, 0.21, 5.71], [10.354, 9.859, 12.702], [0.757, 1.27, 8.974], [10.086, 7.746, 5.561], [2.122, 8.178, 6.082], [0.865, 0.425, 17.429], [8.995, 3.412, 11.24], [7.41, 8.107, 5.65], [7.438, 3.297, 8.663], [6.722, 10.161, 11.028], [5.612, 6.641, 6.896], [7.55, 7.757, 10.168], [5.009, 7.744, 14.876], [5.364, 5.053, 6.856], [0.758, 4.196, 12.101], [4.938, 7.31, 13.343], [6.166, 9.104, 7.721], [8.04, 3.655, 7.186], [3.295, 3.449, 12.278], [0.013, 5.085, 9.756], [8.881, 8.116, 9.435], [9.86, 1.13, 8.17], [0.565, 0.298, 13.86], [5.085, 5.704, 13.122], [0.689, 2.567, 9.93], [2.357, 2.89, 5.663], [0.238, 8.5, 16.534], [10.161, 8.341, 12.214], [6.804, 4.389, 6.375], [2.264, 4.657, 12.542], [1.598, 4.3, 7.672], [4.823, 0.203, 9.42], [5.981, 8.136, 6.413], [9.875, 0.822, 14.82], [1.528, 5.65, 5.462], [5.506, 0.801, 10.741], [9.491, 1.085, 6.582], [6.052, 3.69, 9.457], [8.904, 10.156, 6.131], [3.611, 9.394, 7.909], [0.962, 7.053, 6.143], [7.677, 6.302, 15.032], [4.569, 0.684, 12.033], [10.004, 8.35, 10.495], [1.087, 10.454, 9.806], [5.984, 4.749, 10.701], [1.315, 9.708, 16.442], [6.394, 8.56, 11.036], [8.875, 8.168, 7.856], [4.966, 9.235, 8.8], [0.256, 5.11, 8.176], [5.139, 8.228, 10.047], [10.46, 3.755, 10.762], [3.306, 9.262, 6.309], [2.48, 7.379, 11.646], [5.789, 2.298, 10.256], [8.444, 2.309, 6.362], [2.852, 6.591, 23.476], [9.954, 3.521, 16.35], [2.848, 1.342, 23.479], [6.184, 7.048, 17.556], [6.35, 9.031, 23.535], [7.821, 1.17, 17.306], [4.597, 1.382, 21.525], [2.787, 9.276, 16.952], [9.85, 5.22, 22.004], [4.6, 2.635, 23.109], [1.101, 7.884, 23.106], [5.709, 1.542, 16.341], [8.099, 7.884, 23.106], [1.532, 9.925, 14.835], [10.324, 4.196, 18.25], [9.643, 2.533, 19.25], [8.099, 1.384, 21.524], [1.1, 2.634, 23.107], [0.922, 1.284, 19.277], [2.85, 9.032, 23.538], [4.128, 1.909, 15.164], [1.102, 4.105, 21.718], [1.096, 1.383, 21.523], [2.85, 3.783, 23.536], [9.849, 6.588, 23.477], [8.097, 6.634, 21.522], [6.759, 2.839, 19.633], [4.586, 10.418, 19.061], [6.348, 6.591, 23.476], [9.85, 3.78, 23.53], [2.708, 0.204, 19.821], [2.852, 10.47, 22.01], [6.816, 5.302, 16.569], [6.35, 1.342, 23.479], [6.35, 5.22, 22.006], [6.852, 1.168, 14.727], [9.797, 5.429, 19.875], [8.096, 6.397, 19.416], [4.968, 3.433, 19.471], [8.1, 9.357, 21.719], [6.35, 10.471, 22.009], [9.85, 9.028, 23.53], [6.35, 3.782, 23.533], [8.062, 1.337, 19.399], [4.598, 6.632, 21.52], [0.886, 5.65, 17.468], [8.797, 8.021, 18.788], [5.149, 4.596, 17.85], [6.256, 5.487, 19.932], [4.6, 4.105, 21.719], [4.6, 7.882, 23.106], [1.507, 3.047, 18.55], [3.519, 6.6, 17.354], [8.1, 2.635, 23.107], [4.453, 8.212, 16.748], [8.711, 2.203, 15.652], [4.6, 9.355, 21.72], [3.342, 5.034, 19.822], [3.539, 1.816, 13.255], [4.6, 6.411, 19.119], [9.852, 10.47, 22.007], [1.104, 9.356, 21.72], [2.85, 5.22, 22.006], [8.099, 4.107, 21.718], [4.551, 1.878, 18.218], [6.394, 0.042, 19.855], [3.623, 7.934, 12.657], [9.793, 0.102, 19.87], [4.382, 8.428, 18.991], [9.85, 1.338, 23.479], [1.099, 6.631, 21.522], [5.397, 10.111, 17.104], [0.115, 6.199, 15.103], [9.01, 7.544, 12.985], [8.348, 5.205, 17.753], [7.926, 6.506, 13.502], [8.505, 3.867, 12.577], [2.858, 4.101, 16.51], [6.936, 2.391, 13.759], [7.605, 5.205, 12.648], [2.209, 5.092, 14.078], [2.053, 9.4, 9.665], [0.999, 7.76, 19.085], [8.153, 9.022, 16.553], [6.749, 3.341, 16.108], [8.373, 3.014, 13.834], [1.048, 7.546, 12.44], [5.898, 3.168, 12.953]]}, "structure_after_r2SCAN": {"cell_angstrom": [10.5, 10.5, 29.0], "elements": "O O O O Si O O Si O O O Si O O Si O O Si O O O O O O O O O O Si O Si O Si O O Si O Si O O O O Si O Si O O Si O O Si Si Si O O Si O O O O O Si Si O Si Si O Si Si Si O O O O O O O O O O Hf Hf Hf Hf Hf O Hf O O Hf Hf O O O O O O O O Hf O O O Hf Hf O Hf O O Hf Hf O Hf O O Hf O O O O O O Hf O O Hf Hf Hf O O Hf Hf Hf O Hf O O O O O O O O O Ra O O Be Be Ra Be O O Be Ra Ra O O O O", "tags": "0100001010110000100011001011011001110111011010101010100011111110001101102121212122212111221212222211221212211112222121111221121121112222111112211111111111111111", "positions_angstrom": [[1.927, 1.31, 7.858], [2.634, 8.197, 10.292], [3.949, 4.829, 6.087], [0.362, 1.265, 5.737], [1.901, 1.433, 6.225], [4.692, 8.739, 5.603], [6.368, 8.003, 12.443], [2.369, 4.428, 6.217], [1.454, 1.627, 12.773], [0.579, 6.617, 7.66], [3.0, 5.736, 11.343], [6.363, 4.704, 12.246], [9.398, 4.539, 7.438], [5.057, 4.369, 8.287], [8.849, 8.543, 6.282], [2.846, 0.21, 5.71], [10.711, 9.794, 12.66], [0.757, 1.27, 8.974], [10.086, 7.746, 5.561], [2.122, 8.178, 6.082], [1.603, 0.555, 17.3], [9.172, 3.41, 11.21], [7.41, 8.107, 5.65], [7.438, 3.297, 8.663], [6.732, 10.234, 10.939], [5.612, 6.641, 6.896], [7.688, 7.849, 10.184], [5.343, 7.698, 14.812], [5.364, 5.053, 6.856], [1.023, 4.238, 12.011], [5.144, 7.293, 13.301], [6.166, 9.104, 7.721], [8.04, 3.655, 7.186], [3.53, 3.342, 12.48], [0.074, 5.112, 9.75], [9.014, 8.118, 9.432], [9.86, 1.13, 8.17], [0.749, 0.483, 13.658], [5.349, 5.7, 13.041], [0.783, 2.605, 9.848], [2.357, 2.89, 5.663], [0.798, 8.859, 15.955], [10.401, 8.312, 12.145], [6.804, 4.389, 6.375], [2.542, 4.634, 12.5], [1.598, 4.3, 7.672], [4.704, 0.151, 9.509], [5.981, 8.136, 6.413], [10.106, 0.805, 14.733], [1.528, 5.65, 5.462], [5.462, 0.825, 10.767], [9.491, 1.085, 6.582], [6.055, 3.69, 9.449], [8.904, 10.156, 6.131], [3.611, 9.394, 7.909], [0.962, 7.053, 6.143], [8.057, 6.326, 14.921], [4.594, 0.695, 12.099], [10.192, 8.335, 10.425], [1.093, 10.453, 9.792], [6.13, 4.789, 10.626], [1.918, 9.991, 16.112], [6.479, 8.62, 10.985], [8.875, 8.168, 7.856], [4.966, 9.235, 8.8], [0.256, 5.11, 8.176], [5.253, 8.194, 9.995], [10.633, 3.774, 10.761], [3.306, 9.262, 6.309], [2.687, 7.292, 11.608], [5.688, 2.3, 10.182], [8.444, 2.309, 6.362], [3.627, 6.794, 23.338], [10.505, 3.58, 16.26], [3.623, 1.545, 23.341], [6.758, 7.196, 17.418], [7.125, 9.234, 23.397], [8.439, 1.282, 17.231], [5.372, 1.584, 21.387], [3.35, 9.35, 16.454], [10.626, 5.423, 21.867], [5.375, 2.837, 22.971], [1.876, 8.086, 22.968], [6.082, 1.661, 16.187], [8.874, 8.087, 22.968], [2.16, 10.66, 14.566], [11.015, 4.358, 18.114], [10.369, 2.692, 19.138], [8.874, 1.587, 21.386], [1.875, 2.836, 22.969], [1.659, 1.465, 19.129], [3.626, 9.234, 23.4], [4.434, 1.96, 15.101], [1.877, 4.308, 21.58], [1.871, 1.585, 21.385], [3.625, 3.986, 23.398], [10.624, 6.791, 23.339], [8.872, 6.836, 21.384], [7.453, 2.987, 19.516], [5.338, 10.602, 19.006], [7.123, 6.793, 23.339], [10.625, 3.982, 23.392], [3.448, 0.401, 19.695], [3.627, 10.673, 21.872], [7.372, 5.399, 16.574], [7.125, 1.544, 23.341], [7.125, 5.423, 21.868], [7.246, 1.238, 14.641], [10.558, 5.63, 19.721], [8.864, 6.585, 19.27], [5.661, 3.598, 19.392], [8.875, 9.56, 21.581], [7.125, 10.673, 21.871], [10.626, 9.231, 23.392], [7.126, 3.985, 23.395], [8.793, 1.499, 19.261], [5.373, 6.834, 21.382], [1.476, 5.829, 17.273], [9.481, 8.167, 18.485], [5.773, 4.793, 17.803], [7.021, 5.707, 19.798], [5.375, 4.307, 21.581], [5.375, 8.085, 22.969], [2.209, 3.231, 18.373], [4.077, 6.814, 17.419], [8.875, 2.837, 22.969], [5.008, 8.346, 16.681], [9.155, 2.358, 15.625], [5.375, 9.558, 21.582], [4.067, 5.205, 19.754], [3.424, 1.62, 13.388], [5.302, 6.611, 19.071], [10.627, 10.672, 21.869], [1.879, 9.559, 21.582], [3.625, 5.422, 21.868], [8.874, 4.309, 21.58], [5.225, 2.047, 18.142], [7.168, 0.184, 19.745], [3.774, 7.863, 12.671], [10.564, 0.274, 19.741], [4.999, 8.64, 18.886], [10.625, 1.54, 23.341], [1.874, 6.834, 21.384], [5.94, 10.266, 17.002], [0.412, 6.293, 15.034], [9.186, 7.634, 12.888], [8.991, 5.329, 17.63], [8.222, 6.538, 13.423], [8.715, 3.942, 12.53], [3.513, 4.42, 16.35], [7.354, 2.452, 13.689], [7.88, 5.323, 12.486], [2.495, 5.25, 13.963], [2.118, 9.445, 9.801], [1.706, 8.034, 18.838], [8.655, 9.201, 16.225], [7.218, 3.42, 16.065], [8.76, 3.155, 13.809], [1.218, 7.403, 12.328], [6.384, 3.204, 12.788]]}, "run_times": ["melt and quench of 2 cells with the learned potential PET-MAD, 64 runs (160 atoms): 2,158 to 6,108 s each on 4 vCPUs (AMD EPYC, Intel Xeon).", "r²SCAN relaxation, 128 runs (160 atoms): 242 to 1,417 s each on 16 vCPUs (AMD EPYC, Intel Xeon).", "HSE06 single point, 4 runs (160 atoms): 644 to 973 s each on 16 vCPUs (AMD EPYC, Intel Xeon)."]}